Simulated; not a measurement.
{"material": "amorphous SiO₂/largely crystalline HfO₂ with an oxide layer of Ta", "family": "dipole layers between amorphous silica and largely crystalline hafnia", "design": {"dopant": "Ta", "codopant": null, "share": 50}, "added_cations_1e14_per_cm2": {"Ta": 7.26}, "method": "Learned potentials made this structure. NEP89 quenched the two films, and PET-MAD relaxed them, and then, with every mass set to 25 u, melted the middle of the stack at 5000 K, held it at 3200 K for 4.5 ps, cooled it to 1400 K in 9 ps and then to 100 K, and relaxed it. r²SCAN at 500 eV (PAW, Γ point, dipole correction) then relaxed it for up to 12 steps, towards 0.12 eV/Å. Atoms tagged 0 stayed where the potentials put them, and those tagged 2 moved as one body. The undoped stacks' and crystalline oxides' values were calculated beforehand in the DFT code, with the same PAW files. A threshold shift is the vacuum step of a blank, which is the same stack with a layer of HfO₂, less this stack's.", "check_against_measurements": "This method missed its check: for six elements, differences between mean shifts were 0.32 V off, where 0.25 was allowed and predicting no change gives 0.44. That supports a large change's direction, and not its size. The other quantities are unchecked.", "limits": "There is no silicon channel, gate metal or fixed charge, and the layer was put at the interface by hand. The potentials have no explicit long-range electrostatics. PET-MAD's energies favour large dipoles more than r²SCAN's do, so it probably exaggerates differences between layers. The slab's free faces can set its gap. The melt's height is fixed by an assumed volume for each oxide, which the added thickness mostly repeats.", "note": "This is one small glass. Its step scatters from glass to glass by 0.6 to 1.2 V, depending on the layer, so only the mean of many is a prediction. A state's shares are as the DFT code divides it among the atoms, and another division would give other shares.", "zero_of_the_shifts": "The blank only adds HfO₂ to HfO₂, which should shift nothing, yet its vacuum step lies 0.26 ± 0.05 V from that of the stack with no layer, for an unknown cause. So the zero of these shifts is unsure by about that much, and those from the blank were mostly more negative than the measured ones. This layer's mean shift is negative from the blank and positive from the stack with no layer, so the calculation doesn't show which way it moves a threshold.", "threshold_shift_of_all_cells_V": {"mean": -0.119, "standard_error": 0.067, "cells": 127, "mean_from_the_stack_with_no_layer": 0.142}, "r2SCAN": {"vacuum_step_hafnia_less_silica_eV": -2.225, "slab_gap_eV": 3.51, "highest_filled_state_shares": {"Si": 0.04, "O": 0.96, "Hf": 0.01, "Ta": 0.0}, "lowest_empty_state_shares": {"Si": 0.0, "O": 0.33, "Hf": 0.08, "Ta": 0.58}, "threshold_shift_V": 0.083, "largest_force_left_eV_per_angstrom": 0.097, "dopants": {"Ta": {"effective_coordination_number": 4.95, "oxygen_bond_angstrom": 1.942, "share_of_its_oxygens_on_Si": 0.32, "share_of_its_oxygens_on_Hf": 0.59}}, "Si_O_Si_bridges": 40, "oxygens_on_one_Si": 16, "O_O_bonds": 0}, "structure_from_the_learned_potentials": {"cell_angstrom": [10.5, 10.5, 30.0], "elements": "Si Si O O O Si O Si Si O O Si O O Si O O O O O O Si O O Si Si Si Si O O O Si O O O O Si O Si O O O O O Si O O O Si O O Si O Si O O Si O O O Si O Si O O O O O Si O Si O Hf O Hf O O O O O O O O O Hf Hf Hf Hf O O O O O O O Hf Hf Hf O O O O O Hf Hf O O O O Hf O Hf O O O Hf O Hf Hf O Hf O O Hf O O O O Hf Hf Hf O Hf O O O O O Hf O Hf O O O O O O O O O O O O O O O Ta Ta O Ta Ta O O O O O Ta Ta O Ta Ta O", "tags": "1101001110111000010010110100001001100010000000110111110001011111001110111111111111212121212221121122212222212222121221221212122121211121211112221111111111111111111111111111", "positions_angstrom": [[9.4, 4.473, 12.259], [5.755, 7.544, 9.647], [6.332, 1.3, 5.298], [2.305, 5.512, 12.791], [5.314, 8.679, 8.506], [4.929, 1.329, 6.152], [6.082, 2.32, 13.252], [7.685, 2.88, 10.227], [2.29, 8.527, 12.493], [9.841, 3.925, 7.025], [6.156, 3.02, 10.691], [10.36, 9.53, 14.098], [10.201, 0.528, 10.057], [1.359, 10.039, 5.545], [8.41, 9.022, 7.492], [3.289, 8.158, 5.725], [5.456, 6.79, 6.521], [8.716, 3.267, 11.418], [3.045, 9.826, 7.738], [9.927, 9.384, 7.063], [4.494, 6.604, 10.112], [8.284, 3.799, 7.487], [0.838, 2.368, 11.738], [6.41, 7.015, 13.447], [10.483, 0.13, 6.19], [7.244, 5.748, 14.017], [7.74, 1.018, 6.072], [6.879, 6.454, 7.216], [4.402, 2.863, 6.232], [0.426, 1.409, 7.06], [2.228, 1.173, 9.951], [3.821, 6.833, 6.504], [3.861, 0.31, 5.462], [4.784, 2.618, 16.078], [9.983, 3.766, 13.607], [8.003, 7.577, 6.887], [0.567, 2.962, 7.451], [3.082, 6.84, 7.982], [0.758, 1.785, 10.211], [7.867, 2.301, 7.059], [8.279, 9.181, 9.084], [9.19, 0.723, 5.319], [6.716, 6.516, 8.835], [3.444, 5.372, 5.878], [4.472, 10.071, 8.511], [1.948, 3.514, 6.877], [10.435, 0.51, 13.391], [4.42, 10.412, 10.076], [2.856, 9.693, 6.107], [8.236, 5.458, 12.779], [7.822, 1.336, 9.735], [3.431, 5.796, 9.175], [6.153, 4.627, 14.42], [7.864, 5.045, 16.649], [8.104, 3.951, 9.079], [0.556, 2.949, 9.07], [3.469, 4.04, 6.827], [8.91, 8.784, 13.751], [7.447, 10.14, 6.854], [8.053, 6.044, 15.396], [5.199, 2.93, 11.996], [4.008, 1.844, 11.801], [1.519, 5.944, 11.456], [10.493, 5.368, 11.49], [3.98, 4.497, 8.332], [5.157, 0.792, 7.686], [2.188, 5.354, 10.088], [8.213, 9.955, 11.526], [3.317, 0.627, 11.009], [7.414, 4.981, 6.791], [8.661, 10.487, 10.072], [2.649, 10.038, 11.993], [4.189, 1.412, 20.614], [0.052, 1.979, 15.595], [7.55, 1.482, 20.512], [3.795, 10.228, 19.445], [0.912, 9.954, 19.89], [6.015, 5.352, 20.216], [0.149, 7.72, 18.84], [5.852, 0.184, 20.781], [5.984, 8.127, 21.006], [9.387, 2.685, 20.989], [2.312, 9.58, 24.693], [2.273, 2.022, 17.021], [2.309, 2.896, 23.168], [3.81, 0.774, 17.423], [5.809, 8.145, 23.173], [7.415, 6.631, 20.602], [4.06, 6.741, 22.687], [5.788, 2.717, 20.98], [9.311, 9.576, 24.698], [7.559, 9.263, 22.881], [2.309, 1.52, 24.64], [9.325, 7.963, 21.033], [3.759, 5.586, 15.381], [4.062, 0.23, 24.265], [4.432, 6.536, 17.156], [9.598, 3.858, 19.228], [2.31, 6.77, 24.643], [0.56, 9.263, 22.878], [0.563, 6.742, 22.686], [9.73, 10.281, 17.909], [0.56, 4.013, 22.875], [5.81, 2.897, 23.168], [7.561, 0.229, 24.266], [2.307, 4.328, 24.694], [7.558, 6.743, 22.687], [0.757, 5.076, 19.335], [4.059, 1.492, 22.684], [7.56, 5.48, 24.266], [0.562, 1.491, 22.682], [9.31, 2.896, 23.167], [0.12, 2.113, 18.709], [5.811, 4.324, 24.697], [4.565, 7.926, 18.708], [4.059, 5.48, 24.269], [7.561, 1.492, 22.683], [2.404, 8.648, 19.051], [0.561, 5.479, 24.265], [9.31, 6.767, 24.641], [0.523, 1.275, 20.554], [4.06, 4.014, 22.88], [2.102, 7.694, 20.805], [9.31, 8.146, 23.172], [2.319, 2.184, 20.929], [4.063, 9.266, 22.876], [9.31, 1.516, 24.636], [9.193, 5.168, 17.614], [2.311, 8.146, 23.171], [2.909, 3.755, 16.087], [0.561, 0.23, 24.264], [0.012, 7.19, 15.948], [5.713, 3.948, 18.925], [5.586, 10.091, 17.527], [5.809, 9.574, 24.702], [7.616, 8.038, 19.064], [9.311, 4.326, 24.695], [1.285, 4.715, 16.531], [4.14, 5.936, 13.419], [7.607, 3.017, 19.054], [0.37, 6.584, 20.589], [5.811, 1.514, 24.635], [7.561, 4.014, 22.878], [5.807, 6.765, 24.643], [4.056, 4.661, 17.862], [6.841, 0.857, 15.511], [6.144, 9.661, 13.632], [0.197, 9.925, 15.641], [6.49, 5.37, 17.495], [4.032, 0.007, 15.494], [3.633, 7.835, 13.069], [4.588, 2.162, 18.78], [4.665, 4.405, 12.263], [5.424, 7.903, 15.965], [2.117, 10.096, 17.506], [2.281, 2.873, 14.348], [0.57, 0.774, 16.92], [0.597, 6.288, 17.289], [7.548, 10.411, 19.144], [0.63, 2.284, 13.685], [5.658, 9.731, 15.553], [1.63, 7.576, 11.325], [7.744, 3.485, 16.15], [9.036, 5.406, 20.511], [9.218, 0.17, 20.815], [2.433, 7.108, 17.606], [5.906, 9.252, 19.423], [6.363, 2.635, 15.099], [1.106, 8.653, 13.587], [7.311, 8.684, 12.633], [9.261, 9.315, 19.419], [6.43, 8.102, 11.004]]}, "structure_after_r2SCAN": {"cell_angstrom": [10.5, 10.5, 30.0], "elements": "Si Si O O O Si O Si Si O O Si O O Si O O O O O O Si O O Si Si Si Si O O O Si O O O O Si O Si O O O O O Si O O O Si O O Si O Si O O Si O O O Si O Si O O O O O Si O Si O Hf O Hf O O O O O O O O O Hf Hf Hf Hf O O O O O O O Hf Hf Hf O O O O O Hf Hf O O O O Hf O Hf O O O Hf O Hf Hf O Hf O O Hf O O O O Hf Hf Hf O Hf O O O O O Hf O Hf O O O O O O O O O O O O O O O Ta Ta O Ta Ta O O O O O Ta Ta O Ta Ta O", "tags": "1101001110111000010010110100001001100010000000110111110001011111001110111111111111212121212221121122212222212222121221221212122121211121211112221111111111111111111111111111", "positions_angstrom": [[9.262, 4.475, 12.223], [5.721, 7.524, 9.621], [6.332, 1.3, 5.298], [2.157, 5.48, 12.742], [5.314, 8.679, 8.506], [4.929, 1.329, 6.152], [5.938, 2.376, 13.192], [7.608, 2.873, 10.189], [2.17, 8.509, 12.463], [9.841, 3.925, 7.025], [6.069, 3.023, 10.623], [10.224, 9.514, 14.042], [10.126, 0.533, 10.056], [1.359, 10.039, 5.545], [8.41, 9.022, 7.492], [3.289, 8.158, 5.725], [5.456, 6.79, 6.521], [8.609, 3.228, 11.418], [3.045, 9.826, 7.738], [9.927, 9.384, 7.063], [4.465, 6.59, 10.108], [8.284, 3.799, 7.487], [0.766, 2.362, 11.701], [6.251, 7.051, 13.361], [10.483, 0.13, 6.19], [7.026, 5.762, 13.936], [7.74, 1.018, 6.072], [6.879, 6.454, 7.216], [4.402, 2.863, 6.232], [0.426, 1.409, 7.06], [2.157, 1.111, 9.917], [3.821, 6.833, 6.504], [3.861, 0.31, 5.462], [4.497, 2.658, 16.011], [9.878, 3.791, 13.566], [8.003, 7.577, 6.887], [0.567, 2.962, 7.451], [3.082, 6.84, 7.982], [0.708, 1.761, 10.179], [7.867, 2.301, 7.059], [8.279, 9.181, 9.084], [9.19, 0.723, 5.319], [6.716, 6.516, 8.835], [3.444, 5.372, 5.878], [4.472, 10.071, 8.511], [1.948, 3.514, 6.877], [10.302, 0.486, 13.326], [4.387, 10.395, 10.08], [2.856, 9.693, 6.107], [8.052, 5.407, 12.745], [7.751, 1.339, 9.68], [3.398, 5.786, 9.17], [5.863, 4.701, 14.355], [7.544, 5.076, 16.575], [8.104, 3.951, 9.079], [0.556, 2.949, 9.07], [3.469, 4.04, 6.827], [8.782, 8.765, 13.7], [7.447, 10.14, 6.854], [7.786, 6.07, 15.337], [5.075, 2.948, 11.899], [3.904, 1.838, 11.751], [1.388, 5.931, 11.402], [10.347, 5.375, 11.436], [3.98, 4.497, 8.332], [5.157, 0.792, 7.686], [2.116, 5.374, 10.05], [8.081, 10.028, 11.519], [3.247, 0.591, 10.977], [7.414, 4.981, 6.791], [8.587, 10.501, 10.057], [2.57, 10.008, 11.965], [3.814, 1.448, 20.508], [-0.208, 1.963, 15.52], [7.18, 1.518, 20.41], [3.468, 10.238, 19.38], [0.556, 9.993, 19.758], [5.658, 5.401, 20.114], [-0.241, 7.72, 18.721], [5.487, 0.234, 20.707], [5.616, 8.159, 20.908], [9.022, 2.717, 20.897], [1.924, 9.606, 24.591], [1.962, 2.039, 16.99], [1.922, 2.922, 23.066], [3.508, 0.791, 17.299], [5.422, 8.171, 23.071], [7.053, 6.677, 20.494], [3.672, 6.767, 22.585], [5.403, 2.762, 20.88], [8.924, 9.602, 24.596], [7.172, 9.289, 22.778], [1.922, 1.546, 24.538], [8.944, 8.007, 20.928], [3.468, 5.576, 15.324], [3.674, 0.256, 24.163], [4.091, 6.56, 17.07], [9.25, 3.892, 19.15], [1.923, 6.796, 24.541], [0.173, 9.289, 22.775], [0.176, 6.768, 22.584], [9.351, 10.305, 17.785], [0.172, 4.039, 22.773], [5.423, 2.922, 23.066], [7.174, 0.255, 24.164], [1.92, 4.354, 24.592], [7.171, 6.769, 22.585], [0.41, 5.082, 19.29], [3.672, 1.518, 22.582], [7.173, 5.506, 24.164], [0.175, 1.517, 22.58], [8.923, 2.922, 23.065], [-0.238, 2.134, 18.628], [5.424, 4.35, 24.595], [4.198, 7.952, 18.621], [3.672, 5.506, 24.166], [7.174, 1.518, 22.581], [2.075, 8.663, 18.948], [0.174, 5.505, 24.163], [8.923, 6.792, 24.538], [0.158, 1.294, 20.457], [3.673, 4.04, 22.777], [1.718, 7.738, 20.708], [8.923, 8.172, 23.07], [1.944, 2.215, 20.836], [3.676, 9.292, 22.774], [8.923, 1.542, 24.534], [8.865, 5.216, 17.548], [1.924, 8.172, 23.068], [2.614, 3.786, 16.062], [0.174, 0.256, 24.162], [-0.263, 7.173, 15.792], [5.364, 3.973, 18.846], [5.25, 10.077, 17.433], [5.422, 9.6, 24.6], [7.242, 8.082, 18.946], [8.924, 4.352, 24.593], [0.958, 4.714, 16.475], [3.992, 5.895, 13.373], [7.255, 3.049, 18.965], [-0.003, 6.62, 20.485], [5.424, 1.54, 24.533], [7.174, 4.04, 22.776], [5.42, 6.791, 24.54], [3.714, 4.686, 17.804], [6.534, 0.879, 15.499], [5.973, 9.688, 13.574], [-0.021, 9.901, 15.599], [6.164, 5.379, 17.41], [3.762, 0.043, 15.362], [3.498, 7.801, 13.051], [4.261, 2.168, 18.68], [4.507, 4.415, 12.135], [5.086, 7.907, 15.871], [1.847, 10.099, 17.408], [2.102, 2.829, 14.326], [0.271, 0.786, 16.856], [0.249, 6.303, 17.177], [7.167, 10.463, 19.05], [0.473, 2.272, 13.614], [5.369, 9.729, 15.447], [1.493, 7.567, 11.301], [7.473, 3.517, 16.073], [8.662, 5.446, 20.408], [8.852, 0.206, 20.697], [2.086, 7.117, 17.526], [5.528, 9.306, 19.344], [6.096, 2.643, 15.049], [0.995, 8.655, 13.568], [7.187, 8.73, 12.588], [8.88, 9.352, 19.293], [6.391, 8.11, 10.962]]}, "run_times": ["melt and quench of 2 cells with the learned potential PET-MAD, 64 runs (172 atoms): 2,169 to 5,211 s each on 4 vCPUs (AMD EPYC, Intel Xeon).", "r²SCAN relaxation, 128 runs (172 atoms): 123 to 933 s each on 16 vCPUs (AMD EPYC, Intel Xeon).", "HSE06 single point, 4 runs (172 atoms): 501 to 856 s each on 16 vCPUs (AMD EPYC, Intel Xeon)."]}